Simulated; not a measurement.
{"formula": "Zr4RhIr", "space_group": "I422", "property": "Mössbauer parameters", "of": {"nucleus": "193Ir"}, "method": {"name": "r²SCAN", "program": "dft", "known_error": "These runs use's own PAW data, which differ from the ground state's."}, "notes": ["Spin–orbit coupling is left out, which can move the gradients at and beside Ir. In our tests it moved some heavy elements' by next to nothing, and Bi's in Bi₂Se₃ by over half."], "structure": {"cell": {"a": 6.491, "c": 5.742}, "sites": [["Zr", "8j", 0.1714, 0.6714, 0.25], ["Rh", "2a", 0, 0, 0], ["Ir", "2b", 0, 0, 0.5]], "relaxed_in": "r²SCAN", "starting_structure": "a calculated one from the Alexandria database"}, "values": {"sites": {"Ir": {"isomer_shift_mm_per_s": 2.54, "quadrupole_splitting_mm_per_s": -2.54, "Vzz_1e21_V_per_m2": -16.4, "asymmetry": 0, "Vzz_axis": "along c (towards a neighbouring Rh)"}}}, "ground_state": {"method": "r²SCAN", "program": "dft", "energy_above_hull_meV_per_atom": 18, "magnetic_order": "none"}, "notes_on_the_results": {"notes": ["The parameters are for atoms at rest. Velocities are for the γ ray of 73 keV. The splitting has the sign of eQVzz, for the ground level's tabulated quadrupole moment Q of +751 mb (Stone, IAEA, INDC(NDS)-0833, 2021).", "By Löwdin's projections in the DFT code, Ir's d orbitals hold 7.98 electrons, and dxy + dx²−y² − (dxz + dyz)/2 − dz² is +0.04, with z along the axis of Vzz. These counts move charge from anions to cations, so they compare only between sites with like neighbours, and to about 0.03 electron. A positive imbalance makes Vzz more positive, but uneven p orbitals, which aren't counted, often outweigh it.", "The isomer shift is against Ir metal, from the density at the nucleus by a straight line that is fitted to the measured shifts of 7 sites. So few sites make the known error itself unsure, and five of them are complex ions, which we calculated in salts of our own choice."]}, "run_times": {"this_property": ["r²SCAN single point with electric field gradients (6 atoms, 15×15×15 k-mesh): 45 s on 4 vCPUs (Intel Xeon).", "r²SCAN single point with electric field gradients on a coarser k-mesh as a check (6 atoms, 1,536 k-points): 27 s on 4 vCPUs (Intel Xeon).", "r²SCAN single point (6 atoms, 9×9×9 k-mesh): 18 s on 4 vCPUs (AMD EPYC).", "Together these used 6.0 vCPU-minutes."]}}